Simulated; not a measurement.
{"formula": "Ac2MgMoO6", "space_group": "P-1", "property": "magnetic ground state among collinear orders", "method": {"name": "r²SCAN+U (U = 2.7 eV on Mo)", "program": "dft", "known_error": "On oxides and halides with a U in our tests, it told rightly whether a magnet has a net moment or is an antiferromagnet in 158 of 184, missed measured ordered moments by 0.3 μB on average, and gave an order to 10 of 11 that really have none."}, "notes": ["The moments are spins alone, and a site's is that within a sphere whose radius is about 0.4 of its atom's shortest bond. That holds only a third to three quarters of a 4d or 5d ion's spin.", "A label such as O2 counts that element's sites, in the structure's order.", "The values with spin–orbit coupling rest on a further run, with no atom moved and the spins started along c. All the others leave it out.", "The gap in r²SCAN+U may be too narrow, but a U on Mo or W can also open a gap in a crystal that is really a metal.", "With a U, an order of the d orbitals can distort a crystal far more than it really does."], "caution": "Some of these results are doubtful; see the notes after them.", "values": {"magnetic_order": "antiferromagnetic", "kind_of_order_is_decided_in_this_method": true, "net_moment_μB_per_formula_unit": 0.0, "site_moments_μB": {"Mo": [1.08, -1.08], "O2": [0.04, -0.04]}, "with_spin_orbit": {"sizes_of_spin_moments_μB": {"Mo": 1.08}}, "without_it_on_the_same_k_points": {"sizes_of_spin_moments_μB": {"Mo": 1.08}}, "list_of_orders": [{"order": "the ground state's order (spins opposed in all of the Mo–Mo pairs at 5.66 Å, half at 5.69 Å, half at 5.72 Å and all at 5.83 Å)", "energy_meV_per_magnetic_atom": -5.7}, {"order": "spins opposed in all of the Mo–Mo pairs at 5.66 Å, half at 5.69 Å, half at 5.72 Å and none at 5.83 Å", "energy_meV_per_magnetic_atom": -2.7}, {"order": "spins opposed in none of the Mo–Mo pairs at 5.66 Å, none at 5.69 Å, all at 5.72 Å and all at 5.83 Å", "energy_meV_per_magnetic_atom": -2.2}, {"order": "spins opposed in none of the Mo–Mo pairs at 5.66 Å, all at 5.69 Å, none at 5.72 Å and all at 5.83 Å", "energy_meV_per_magnetic_atom": -2.2}, {"order": "parallel spins", "energy_meV_per_magnetic_atom": 0}]}, "structure": {"cell": {"a": 5.663, "b": 5.664, "c": 5.698, "alpha": 60.56, "beta": 60.9, "gamma": 89.82}, "sites": [["Mg", "1a", 0, 0, 0], ["Ac", "2i", 0.2436, 0.7444, 0.5043], ["Mo", "1e", 0.5, 0.5, 0], ["O", "2i", 0.2064, 0.2935, 0.0067], ["O", "2i", 0.2143, 0.2852, 0.5024], ["O", "2i", 0.3249, 0.8169, 0.9403]], "relaxed_in": "r²SCAN+U (U = 2.7 eV on Mo)", "starting_structure": "a calculated one from the Alexandria database"}, "ground_state": {"method": "r²SCAN+U", "program": "dft", "energy_above_hull_meV_per_atom": 0}, "notes_on_the_results": {"notes": ["By their coarse meshes of k-points, the list's energies can be several meV off.", "The crystal's relaxation began in space group C2/m with 10 atoms in the primitive cell, and didn't keep that symmetry.", "Spins are parallel out to 5.66 Å, and opposed in all of the Mo–Mo pairs at 5.70 Å and in all at 5.73 Å. The spins form alternating (001) layers, 4.1 Å apart.", "This is the lowest state found from seven collinear starts. The list's distances and energies, per Mo, are from rougher runs with fewer k-points, on the structure to which parallel spins first relaxed. With the two compared states relaxed and with the full k-points, this state lies 9.6 meV per Mo below parallel spins. The list leaves out further states, from +1.9 up.", "Parallel spins gain 15.8 meV per Mo by a distortion that changes the crystal's symmetry, to which an opposed order led, and the comparison allows for that.", "The electrons with a U may settle in several states, and this is the lowest that a search found in this cell. The orbitals with a U have less symmetry than the starting structure, and the atoms were free to follow."]}}